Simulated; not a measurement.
{"title": "Selective deposition: H₂ [hydrogen] on what Mo(MeCp)(CO)₂(NO) [dicarbonyl(methylcyclopentadienyl)(nitrosyl)molybdenum] leaves on hydroxylated monoclinic ZrO₂(-111), with 4.5 bridging OH per nm²", "notation": "A star marks what is bound to the surface. MeCp is methylcyclopentadienyl, CO is carbonyl and NO is nitrosyl. Where an atom is called the face's, it may be the fragment's.", "series": [{"series": "Selective deposition: H₂ [hydrogen] on what Mo(MeCp)(CO)₂(NO) [dicarbonyl(methylcyclopentadienyl)(nitrosyl)molybdenum] leaves on each surface", "what_changes": "the surface"}, {"series": "Selective deposition: H₂ [hydrogen] on what each precursor leaves on hydroxylated monoclinic ZrO₂(-111), with 4.5 bridging OH per nm²", "what_changes": "the precursor"}, {"series": "Selective deposition: each co-reactant on what Mo(MeCp)(CO)₂(NO) [dicarbonyl(methylcyclopentadienyl)(nitrosyl)molybdenum] leaves on hydroxylated monoclinic ZrO₂(-111), with 4.5 bridging OH per nm²", "what_changes": "the co-reactant"}], "method": {"slab": "The slab was cut from the bulk crystal, with 3 trilayers, of which the lowest is held. Water was split on it, at places that were sought with the learned potential PET-MAD and ranked in r²SCAN+rVV10. Its back has the same ending, which is held too. It carries the product of the fastest first reaction that was found, O–H* + Mo(MeCp)(CO)₂(NO) → O–Mo(CO)₂(NO)* + MeCpH. For this record DFT relaxed all but the 45 held atoms of the slab's 132 (MoZr₃₆C₂H₁₁NO₈₁), in a periodic cell of 11.97 by 12.18 Å at 114° (1.33 nm²) that is 30 Å high.", "dft": "Plane-wave PAW DFT, with a cutoff of 540 eV (around which the plane waves fade out), the Γ point alone, Gaussian smearing of 0.01 eV and a dipole correction. Each gas is one molecule in a box, at the same cutoff. Structures were converged on r²SCAN+rVV10's own forces, to 0.03 eV/Å unless a doubt says otherwise, by our optimiser, in which a learned potential only chooses the next point. Each energy is then a single point with a search for lower electronic states, magnetic ones included. The values in HSE06-D3(BJ), optB88-vdW, rev-vdW-DF2 and ωB97M-V are such single points on r²SCAN+rVV10's structures, and not those methods' own minima or saddles.", "search_for_poses": "The bound state is the lowest unreacted one that the searches for reactions met, so only places near the reacting sites were tried.", "search_for_reactions": "The sorts of reaction were chosen by rule, from the molecule's groups and the face's sites. Each was searched with the potential PET-MAD (PET-MAD-S 1.6, learned from r²SCAN without spin), with D3(BJ) added, from many docked starts at a few sites of each kind, by climbing from half-made bonds and by driving them. A second search with a learned potential proposed further paths. DFT followed the likeliest paths of the likeliest sorts, going by their tops and by how firmly their products are held. A product is its own path's, and a lower one may lie at another site. A saddle has a negative curvature in DFT, and was followed down on both sides. No barrier was searched for between the gas, the bound state and a path's own start. A lower path, or another reaction altogether, may exist.", "warnings": "The optimiser's points go through the program's interface for dynamics, which can warn of a trajectory's energy whenever the search jumps to an unrelated structure. A real change of electronic state at a given structure shows against its single point, and is then listed as a doubt.", "states": "All of these are r²SCAN+rVV10's, unless a key names another method. An atom's number is its place in the cell, and a bonded neighbour is any atom within about 1.3 times the sum of the covalent radii, which at a saddle can be a mere contact. Energies count from the surface before the step, with any arriving gas far away. An imaginary wavenumber is from DFT's curvature along a direction that the optimiser's model gave, so its size is a lower limit. A slab's gap and edges are those of the whole thin slab at its k-points, surface states and underside included, so they aren't the material's own. Where a molecule has no bound empty level, its LUMO is a state of its box. The dipole is the whole cell's, and is positive where its positive end is on top. Lists of vibrations hold the other atoms still, and so can give a smaller imaginary one. Positions are those of the molecule and the atoms that hold it, with the vacuum along +z."}, "known_errors": ["This method's transition states missed our check against measurements: r²SCAN+rVV10 put 18 of 19, mostly of small molecules on silicon and metals, lower against the gas than experiments do, and was off by 0.38 eV on average (76% of their mean size, or 3.7 decades in a rate at 250 °C), and rev-vdW-DF2 by 0.30 eV (59%). A second check judged r²SCAN+rVV10's mean errors by pass marks that we fixed beforehand. Its measurements are mostly of small molecules, and its desorptions mostly of weakly bound ones, near 200 K. The 55 free-energy barriers to desorption from metals were 22% off, mostly too high, which passes, but is no better than guessing one value for all (rev-vdW-DF2 was 30% off, mostly too low, and misses). Without Au and Ag r²SCAN+rVV10's error is 32%, which would miss. The 31 on bare oxides and graphite were 18% off, which passes (rev-vdW-DF2 was 29% off, and misses). The 20 prefactors of desorption were 1.5 decades off, mostly too high, which only just passes, but is no better than guessing one value for all. The 16 free-energy barriers to a first reaction on metals were 26% off, mostly too low, which misses (rev-vdW-DF2 was 26% off, mostly too low, and misses). The 14 free-energy barriers to a layer's decomposition on metals were 51% off, mostly too high, which misses, and is no better than guessing one value for all (rev-vdW-DF2 was 50% off, and misses). The worst was four times too high, in a perfect layer that left its fragments no free site, and 3 more layers gave no value. The 10 chances that a precursor reacts at a collision were 4.2 decades off, too high in 8, which misses, and is no better than guessing one value for all (rev-vdW-DF2 was 4.0 decades off, too high in 8, and misses). About half of those references are our estimates from the dose that saturates a face, whereas the calculation is for its best site. The 12 chances that H₂ or CH₄ reacts at a collision with a metal were 1.6 decades off, too high in 12, which passes (rev-vdW-DF2 was 1.0 decades off, too high in 10, and passes). The 43 full layers' densities were 27% off, which misses. On metals the outcome was right for 42 of 43 molecules that react on heating, and 18 of 27 that leave whole, which misses. Another 5 of its slowest cases hadn't ended. No rate was checked for a precursor of Mo, Ru or Hf, on a native oxide, or for any precursor on a layer.", "In r²SCAN+rVV10, 39 bound states moved by 0.02 eV on average (1% of the binding), and by 0.2 eV at most. The tops of 34 fastest reactions moved by 0.11 eV (11% of the barrier): four were lower by 0.1 to 0.5 eV, and three were higher, the worst by 0.8 and 1.2 eV. Once a slower reaction's top fell by 0.5 eV, which made it the fastest. Both searches share their potentials and their rules for sites, so they can miss the same path.", "Outside the rates, energies are electronic ones, extrapolated to no smearing, with no zero-point, thermal or entropy terms and no spin–orbit coupling. They hold for this slab and coverage, and the slab's size wasn't varied for this case.", "The face is one ideal slab, without steps, defects or impurities other than any that its description names, and it carries one such molecule in each cell.", "These are calculated steps on ideal slabs, and no forecast of whether or where a film grows, even where the methods agree. A rule that we built on such steps called 22 of 50 published cases of selective deposition rightly (44%), where always saying “no selectivity” gets 25."], "doubts": ["Some of these results are doubtful; see the notes after them."], "binding": {"reference": "The binding counts from another form of the surface, 0.04 eV below the prepared one in r²SCAN+rVV10, which was met in this search, so that the surface's own rearrangement isn't taken for binding. “The surface alone” below is that form, whose levels and dipole can differ from the prepared one's.", "value": {"quantity": "adsorption energy, which is negative where it binds. With its sign turned it's the barrier to desorption, if none lies in the way of adsorption", "eV": {"r²SCAN+rVV10": -0.07, "HSE06-D3(BJ)": -0.1, "optB88-vdW": -0.09, "rev-vdW-DF2": -0.06, "ωB97M-V": -0.08}, "agreement": "The slab's 5 methods with dispersion agree on the sign, and span 0.04 eV, about a value near zero."}, "held_by": "no bond or hydrogen bond, going by distances", "shortest_distances_Å": {"its H to the face's H": 2.44}, "states": {"the surface alone": {"bonded_neighbours_Å": {"O116": "H122 0.98, Zr104 2.19, Zr93 2.20", "H125": "O119 0.96"}, "bader_charges_e": {"O116": -1.31, "H125": 0.56}, "gap_eV": {"r²SCAN+rVV10": 2.39, "HSE06-D3(BJ)": 3.15}, "band_edges_from_the_vacuum_eV": {"r²SCAN+rVV10": {"highest_filled": -5.99, "lowest_empty": -3.6}, "HSE06-D3(BJ)": {"highest_filled": -6.45, "lowest_empty": -3.3}}, "dipole_e_Å": -0.58}, "the free molecule": {"bonded_neighbours_Å": {"H133": "H134 0.74"}, "bader_charges_e": {"H133": 0.0}, "homo_lumo_gap_eV": {"r²SCAN+rVV10": 10.91, "HSE06-D3(BJ)": 11.49}}, "the bound molecule": {"bonded_neighbours_Å": {"O116": "H122 0.98, Zr104 2.19, Zr93 2.21", "H125": "O119 0.96", "H133": "H134 0.74"}, "bader_charges_e": {"O116": -1.31, "H125": 0.56, "H133": 0.01, "sum over the atoms from the gas": 0.0}, "gap_eV": {"r²SCAN+rVV10": 2.4, "HSE06-D3(BJ)": 3.16}, "dipole_e_Å": -0.58}}, "vibrations": {"method": "r²SCAN+rVV10, harmonic, with imaginary wavenumbers written as negative", "moving_atoms": "H2", "zero_point_energy_less_the_reactants_eV": 0.04, "wavenumbers_per_cm": [4386, 281, 156, 108, 96, 7]}, "positions_Å": "Zr93 -4.16 5.50 14.04; Zr104 -7.02 7.24 14.78; O116 -5.22 6.44 15.73; O119 -3.24 3.16 16.04; H122 -4.70 7.17 16.14; H125 -3.67 3.90 16.48; H133 -3.89 5.74 18.07; H134 -3.24 5.53 18.36"}, "notes_on_the_binding": ["HSE06-D3(BJ)'s values are less sure, since the program warned of the surface alone and the bound molecule (dispersion reference change)."], "reactions": [{"sort": "scission of its H–H bond across the fragment's bond to the face", "equation": "Mo(CO)₂(NO)* + H₂ → MoH(CO)₂(NO)* + H*, with that H on an atom that held the fragment", "reacting_bonds": {"where_the_path's_search_began": "with its hydrogen going to an O atom bonded to one Mo and one Zr", "bonds_to_form": ["H134–O118", "Mo126–H133"], "bonds_to_break": ["H133–H134"], "bonds_free_to_break_or_stay": ["Mo126–O118"]}, "outcome": "One saddle was found on the path.", "reference": "Its energies count from another form of the surface, 0.04 eV below the prepared one in r²SCAN+rVV10.", "values": [{"quantity": "barrier, from the bound molecule to the highest saddle", "eV": {"r²SCAN+rVV10": 0.45, "HSE06-D3(BJ)": 0.42, "optB88-vdW": 0.6, "rev-vdW-DF2": 0.56, "ωB97M-V": 0.41}, "agreement": "The slab's 5 methods with dispersion span 0.19 eV, or 42% of r²SCAN+rVV10's value."}, {"quantity": "energy of the highest saddle, from the reactants apart", "eV": {"r²SCAN+rVV10": 0.38, "HSE06-D3(BJ)": 0.32, "optB88-vdW": 0.52, "rev-vdW-DF2": 0.49, "ωB97M-V": 0.33}, "agreement": "The slab's 5 methods with dispersion agree on the sign, and span 0.20 eV, or 53% of r²SCAN+rVV10's value."}, {"quantity": "reaction energy with all the products on the surface, from the reactants apart", "eV": {"r²SCAN+rVV10": -0.92, "HSE06-D3(BJ)": -1.13, "optB88-vdW": -0.71, "rev-vdW-DF2": -0.71, "ωB97M-V": -1.2}, "agreement": "The slab's 5 methods with dispersion agree on the sign, and span 0.49 eV, or 53% of r²SCAN+rVV10's value."}], "notes": ["HSE06-D3(BJ)'s values are less sure, since the program warned of the surface before the step and the adsorbed complex (dispersion reference change)."], "states": [{"state": "the path's start", "is": "a minimum", "energy_eV": 0.03, "lengths_Å": {"H134–O118": 3.11, "Mo126–H133": 3.03, "H133–H134": 0.75, "Mo126–O118": 1.98}}, {"state": "the saddle", "is": "a saddle", "energy_eV": 0.38, "lengths_Å": {"H134–O118": 1.46, "Mo126–H133": 2.09, "H133–H134": 0.9, "Mo126–O118": 2.15}, "angles_deg": {"H133–H134–O118": 157, "Mo126–O118–H134": 64, "H134–H133–Mo126": 72, "O118–Mo126–H133": 66}, "imaginary_wavenumber_per_cm": 795, "bonded_neighbours_Å": {"O118": "Zr98 1.99, Mo126 2.15", "Mo126": "N131 1.82, C127 1.95, C129 1.99, H134 2.00, H133 2.09, O108 2.14, O118 2.15", "H133": "H134 0.90, Mo126 2.09", "H134": "H133 0.90, Mo126 2.00"}, "bader_charges_e": {"O118": -1.23, "Mo126": 1.72, "H133": -0.33, "H134": 0.28, "sum over the atoms from the gas": -0.05}, "gap_eV": {"r²SCAN+rVV10": 2.72, "HSE06-D3(BJ)": 3.55}, "dipole_e_Å": -0.41}, {"state": "the path's end", "is": "a minimum", "energy_eV": -0.92, "lengths_Å": {"H134–O118": 0.96, "Mo126–H133": 1.89, "H133–H134": 3.39, "Mo126–O118": 2.19}, "bonded_neighbours_Å": {"O118": "H134 0.96, Zr98 2.13, Mo126 2.19", "Mo126": "N131 1.81, H133 1.89, C129 1.97, C127 1.99, O108 2.14, O118 2.19", "H133": "Mo126 1.89, Zr105 2.04", "H134": "O118 0.96"}, "bader_charges_e": {"O118": -1.27, "Mo126": 1.72, "H133": -0.53, "H134": 0.58, "sum over the atoms from the gas": 0.05}, "gap_eV": {"r²SCAN+rVV10": 2.71, "HSE06-D3(BJ)": 3.53}, "dipole_e_Å": -0.46, "other_bonds_since_the_reactants": "Zr105–H133 formed"}], "vibrations_at_its_top": {"method": "r²SCAN+rVV10, harmonic, with imaginary wavenumbers written as negative", "moving_atoms": "H2O", "zero_point_energy_less_the_reactants_eV": 0.12, "wavenumbers_per_cm": [2248, 1564, 1229, 781, 635, 539, 454, 209, -778]}, "positions_Å": {"the saddle": "Zr98 -3.64 9.52 14.43; O108 -1.41 8.98 15.10; O118 -3.37 10.22 16.27; Mo126 -1.88 8.97 17.19; C127 -2.70 7.22 17.49; C129 -0.13 8.17 17.71; N131 -2.24 9.20 18.96; H133 -1.29 10.96 16.97; H134 -2.14 10.89 16.69", "the path's end": "Zr98 -3.63 9.47 14.32; Zr105 -0.54 11.06 14.80; O108 -1.52 8.98 15.07; O118 -3.49 10.01 16.37; Mo126 -1.69 9.09 17.21; C127 -2.59 7.37 17.60; C129 0.07 8.33 17.67; N131 -1.89 9.48 18.97; H133 -0.98 10.80 16.78; H134 -4.28 10.06 16.91"}}, {"sort": "displacement of the fragment's CO", "equation": "Mo(CO)₂(NO)* + H₂ → Mo(CO)(NO)(H₂)* + CO, with further changes of bonds, with the co-reactant's H–H bond parted", "reacting_bonds": {"where_the_path's_search_began": "at the grafted Mo", "bonds_to_form": ["Mo126–H134"], "bonds_to_break": ["Mo126–C127"], "pairs_that_the_search_drew_together": ["Mo126–H133"], "bonds_free_to_break_or_stay": ["H133–H134"]}, "outcome": "Two saddles were found on the path.", "doubts": ["Some of these results are doubtful; see the notes after them."], "reference": "Its energies count from another form of the surface, 0.04 eV below the prepared one in r²SCAN+rVV10.", "values": [{"quantity": "barrier, from the bound molecule to the highest saddle", "eV": {"r²SCAN+rVV10": 0.97, "HSE06-D3(BJ)": 0.91, "optB88-vdW": 1.08, "rev-vdW-DF2": 1.05, "ωB97M-V": 0.74}, "agreement": "The slab's 5 methods with dispersion span 0.34 eV, or 35% of r²SCAN+rVV10's value."}, {"quantity": "energy of the highest saddle, from the reactants apart", "eV": {"r²SCAN+rVV10": 0.9, "HSE06-D3(BJ)": 0.81, "optB88-vdW": 1.0, "rev-vdW-DF2": 0.99, "ωB97M-V": 0.66}, "agreement": "The slab's 5 methods with dispersion agree on the sign, and span 0.34 eV, or 38% of r²SCAN+rVV10's value."}, {"quantity": "reaction energy with all the products on the surface, from the reactants apart", "eV": {"r²SCAN+rVV10": 0.84, "HSE06-D3(BJ)": 0.74, "optB88-vdW": 0.93, "rev-vdW-DF2": 0.93, "ωB97M-V": 0.58}, "agreement": "The slab's 5 methods with dispersion agree on the sign, and span 0.35 eV, or 42% of r²SCAN+rVV10's value."}, {"quantity": "reaction energy with the by-product in the gas, from the reactants apart", "eV": {"r²SCAN+rVV10": 1.12, "HSE06-D3(BJ)": 0.97, "optB88-vdW": 1.18, "rev-vdW-DF2": 1.14, "ωB97M-V": 0.78}, "agreement": "The slab's 5 methods with dispersion agree on the sign, and span 0.40 eV, or 36% of r²SCAN+rVV10's value."}, {"quantity": "desorption energy of the by-product, which includes the surface's relaxation afterwards, with no barrier searched for", "eV": {"r²SCAN+rVV10": 0.28, "HSE06-D3(BJ)": 0.24, "optB88-vdW": 0.25, "rev-vdW-DF2": 0.21, "ωB97M-V": 0.2}, "agreement": "The slab's 5 methods with dispersion agree on the sign, and span 0.08 eV, or 29% of r²SCAN+rVV10's value."}], "notes": ["HSE06-D3(BJ)'s values are less sure, since the program warned of the surface before the step and the adsorbed complex (dispersion reference change)."], "states": [{"state": "saddle 2", "is": "a saddle", "energy_eV": 0.9, "lengths_Å": {"Mo126–H134": 1.79, "Mo126–C127": 2.79, "Mo126–H133": 1.71, "H133–H134": 1.9}, "angles_deg": {"C127–Mo126–H134": 110, "H133–H134–Mo126": 55}, "imaginary_wavenumber_per_cm": 125, "bonded_neighbours_Å": {"Mo126": "H133 1.71, H134 1.79, N131 1.80, O118 1.97, O108 2.15, C129 1.98", "C127": "O128 1.13, Zr102 2.83", "H133": "Mo126 1.71", "H134": "C129 1.38, Mo126 1.79"}, "bader_charges_e": {"Mo126": 1.76, "C127": 1.12, "H133": -0.34, "H134": -0.09}, "gap_eV": {"r²SCAN+rVV10": 2.27, "HSE06-D3(BJ)": 3.18}, "dipole_e_Å": -0.58, "other_bonds_since_the_reactants": "Zr102–C127 and C129–H134 formed"}, {"state": "the path's end", "is": "a minimum", "energy_eV": 0.84, "lengths_Å": {"Mo126–H134": 1.8, "Mo126–C127": 3.33, "Mo126–H133": 1.7, "H133–H134": 1.88}, "bonded_neighbours_Å": {"Mo126": "H133 1.70, H134 1.80, N131 1.80, O118 1.94, O108 2.18, C129 1.98", "C127": "O128 1.13, Zr102 2.61", "H133": "Mo126 1.70", "H134": "C129 1.36, Mo126 1.80"}, "bader_charges_e": {"Mo126": 1.76, "C127": 1.13, "H133": -0.34, "H134": -0.08}, "gap_eV": {"r²SCAN+rVV10": 2.42, "HSE06-D3(BJ)": 3.31}, "dipole_e_Å": -0.6, "other_bonds_since_the_reactants": "Zr102–C127 and C129–H134 formed"}, {"state": "the surface after the step", "is": "a minimum", "lengths_Å": {"Mo126–H134": 1.85, "Mo126–H133": 1.73, "H133–H134": 2.01}, "bonded_neighbours_Å": {"Mo126": "H133 1.73, H134 1.85, N131 1.80, O118 1.92, O108 2.15, C129 1.96", "H133": "Mo126 1.73, Zr105 2.35", "H134": "C129 1.28, Mo126 1.85"}, "bader_charges_e": {"Mo126": 1.8, "H133": -0.41, "H134": -0.04}, "gap_eV": {"r²SCAN+rVV10": 2.4, "HSE06-D3(BJ)": 3.29}, "band_edges_from_the_vacuum_eV": {"r²SCAN+rVV10": {"highest_filled": -5.82, "lowest_empty": -3.42}, "HSE06-D3(BJ)": {"highest_filled": -6.37, "lowest_empty": -3.08}}, "dipole_e_Å": -0.63, "other_bonds_since_the_reactants": "Zr105–H133 and C129–H134 formed"}], "notes_on_the_results": {"doubts": ["By the surface after the step, C129–H134 formed too. The energies include that."]}}], "rates": {"about": "Rates are by transition-state theory, from each named method's energies on r²SCAN+rVV10's structures, with a value for each temperature. The spread is the range of the methods' logarithms. rev-vdW-DF2 and optB88-vdW are close kin, so their agreement shows little. Gases are ideal, with their translation, rigid rotation, symmetry number and spin. Calculated vibrations are r²SCAN+rVV10's harmonic ones, of the whole molecule and of the surface's light atoms that it engages. A small imaginary one counts as real, and any under 50 cm⁻¹ is raised to that. Every site is taken to cover 0.2 nm², to match the calculated one, to ignore its neighbours and to trap each molecule that strikes it while it's empty. Desorption follows from that by detailed balance. “At once” marks a constant over kT/h, about 10¹³ s⁻¹, where this theory fails and no spread is given. A reaction's rate is how fast an unreacted site is converted for good, if that were its only reaction. A product can fall back until its by-product leaves, or until a further step uses it up, which is assumed to take a second. Only the time that a site spends unreacted is counted, so a rate can exceed that step's. The rate includes the wait for a molecule, so it can't exceed the collisions, and methods that all reach that limit may still differ on the barrier. Tunnelling, other conformers and a weakly bound molecule's free gliding are left out, so the spread isn't the whole error. These are single steps on an ideal face, and not rates of growth.", "celsius": [150, 250, 350, 450], "gas_pressure_Pa": 10, "log10_collisions_with_a_site_per_second": [5.3, 5.2, 5.2, 5.1], "the_whole_molecule": {"vibrations": "calculated", "entropy_of_adsorption_J_per_mol_K_at_250_C_and_1_bar": -58, "desorption": {"log10_prefactor_per_second_at_250_C": 12.0, "arrhenius_activation_energy_eV_at_250_C": {"HSE06-D3(BJ)": 0.01}, "log10_rate_constant_per_second": {"r²SCAN+rVV10": [12.2, 12.2, 12.2, 12.1], "rev-vdW-DF2": [12.3, 12.3, 12.2, 12.2], "optB88-vdW": [12.0, 12.0, 12.0, 12.0], "HSE06-D3(BJ)": [11.9, 12.0, 12.0, 11.9], "ωB97M-V": [12.1, 12.1, 12.1, 12.0], "spread": [0.4, 0.3, 0.2, 0.3]}}, "log10_share_of_sites_taken_if_it_did_not_react": {"r²SCAN+rVV10": [-7.0, -7.0, -7.0, -7.0], "rev-vdW-DF2": [-7.1, -7.1, -7.1, -7.0], "optB88-vdW": [-6.8, -6.8, -6.9, -6.9], "HSE06-D3(BJ)": [-6.7, -6.7, -6.8, -6.8], "ωB97M-V": [-6.9, -6.9, -6.9, -6.9], "spread": [0.4, 0.4, 0.3, 0.2]}}, "reactions": [{"equation": "Mo(CO)₂(NO)* + H₂ → MoH(CO)₂(NO)* + H*, with that H on an atom that held the fragment", "note": "By r²SCAN+rVV10 at 250 °C its product mostly falls back, so its rate rests on the assumed further step, and would be higher if that is quicker.", "vibrations": "calculated", "over_its_transition_state_from_the_bound_molecule": {"log10_prefactor_per_second_at_250_C": 9.4, "arrhenius_activation_energy_eV_at_250_C": {"r²SCAN+rVV10": 0.43, "rev-vdW-DF2": 0.54, "optB88-vdW": 0.58, "HSE06-D3(BJ)": 0.4, "ωB97M-V": 0.39}, "log10_rate_constant_per_second": {"r²SCAN+rVV10": [4.3, 5.2, 5.9, 6.4], "rev-vdW-DF2": [3.0, 4.2, 5.0, 5.6], "optB88-vdW": [2.4, 3.8, 4.6, 5.3], "HSE06-D3(BJ)": [4.6, 5.6, 6.2, 6.6], "ωB97M-V": [4.7, 5.6, 6.2, 6.6], "spread": [2.3, 1.8, 1.6, 1.3]}}, "log10_reverse_rate_constant_per_second": {"r²SCAN+rVV10": [-1.6, 1.2, 3.0, 4.4], "rev-vdW-DF2": [-0.4, 2.1, 3.8, 5.1], "optB88-vdW": [-0.7, 1.9, 3.6, 4.9], "HSE06-D3(BJ)": [-3.4, -0.3, 1.8, 3.3], "ωB97M-V": [-4.4, -1.1, 1.1, 2.7], "spread": [4.0, 3.2, 2.7, 2.4]}, "log10_rate_of_first_reaching_its_product_per_site_per_second": {"r²SCAN+rVV10": [-2.7, -1.8, -1.1, -0.6], "rev-vdW-DF2": [-4.1, -2.9, -2.0, -1.4], "optB88-vdW": [-4.4, -3.1, -2.2, -1.6], "HSE06-D3(BJ)": [-2.0, -1.2, -0.6, -0.2], "ωB97M-V": [-2.2, -1.3, -0.7, -0.3], "spread": [2.4, 1.9, 1.6, 1.4]}, "log10_rate_per_site_per_second_if_it_were_the_only_reaction": {"r²SCAN+rVV10": [-2.8, -3.0, -4.1, -5.0], "rev-vdW-DF2": [-4.2, -5.0, -5.8, -6.5], "optB88-vdW": [-4.5, -5.0, -5.8, -6.5], "HSE06-D3(BJ)": [-2.0, -1.3, -2.4, -3.5], "ωB97M-V": [-2.2, -1.4, -1.9, -3.0], "spread": [2.5, 3.7, 3.9, 3.5]}}, {"equation": "Mo(CO)₂(NO)* + H₂ → Mo(CO)(NO)(H₂)* + CO, with further changes of bonds, with the co-reactant's H–H bond parted", "vibrations": "calculated", "over_its_transition_state_from_the_bound_molecule": {"log10_prefactor_per_second_at_250_C": 10.1, "arrhenius_activation_energy_eV_at_250_C": {"r²SCAN+rVV10": 0.93, "rev-vdW-DF2": 1.02, "optB88-vdW": 1.05, "HSE06-D3(BJ)": 0.88, "ωB97M-V": 0.7}, "log10_rate_constant_per_second": {"r²SCAN+rVV10": [-1.0, 1.1, 2.5, 3.5], "rev-vdW-DF2": [-2.1, 0.3, 1.8, 3.0], "optB88-vdW": [-2.4, 0.0, 1.6, 2.7], "HSE06-D3(BJ)": [-0.4, 1.6, 3.0, 3.9], "ωB97M-V": [1.7, 3.3, 4.4, 5.1], "spread": [4.1, 3.3, 2.8, 2.4]}}, "log10_reverse_rate_constant_per_second": {"r²SCAN+rVV10": [12.3, 12.4, 12.5, 12.6], "rev-vdW-DF2": [12.3, 12.4, 12.5, 12.6], "optB88-vdW": [12.3, 12.4, 12.5, 12.5], "HSE06-D3(BJ)": [12.1, 12.3, 12.4, 12.5], "ωB97M-V": [12.1, 12.2, 12.3, 12.4], "spread": [0.2, 0.2, 0.2, 0.2]}, "desorption_of_its_by_product": "at once", "log10_chance_that_a_colliding_molecule_reacts_before_it_leaves": {"r²SCAN+rVV10": [-13.4, -11.2, -9.7, -8.6], "rev-vdW-DF2": [-14.4, -12.0, -10.4, -9.2], "optB88-vdW": [-14.5, -12.1, -10.5, -9.3], "HSE06-D3(BJ)": [-12.3, -10.3, -9.0, -8.0], "ωB97M-V": [-10.4, -8.8, -7.7, -6.9], "spread": [4.1, 3.3, 2.8, 2.4]}, "log10_rate_per_site_per_second_if_it_were_the_only_reaction": {"r²SCAN+rVV10": [-8.1, -6.0, -4.5, -3.5], "rev-vdW-DF2": [-9.1, -6.8, -5.2, -4.1], "optB88-vdW": [-9.2, -6.9, -5.3, -4.1], "HSE06-D3(BJ)": [-7.1, -5.1, -3.8, -2.9], "ωB97M-V": [-5.2, -3.6, -2.5, -1.8], "spread": [4.0, 3.3, 2.8, 2.3]}}]}, "notes_on_the_results": {"doubts": ["Every OH bridges two Zr, whereas half of those on the like face of HfO₂ are terminal, so the two differ in their sites as well as their cation.", "The fragment is taken as given. By r²SCAN+rVV10 at 250 °C and 10 Pa it forms at 10^-1.3 s⁻¹ for each site.", "D3's coefficients for Mo switch near these structures, by a step of about 0.10 eV for each such atom, so HSE06-D3(BJ)'s values are less sure."]}, "run_times": ["r²SCAN+rVV10 relaxation, with the learned potential PET-MAD choosing the steps, 10 runs (132 to 134 atoms): 109 to 584 s each on 16 vCPUs (AMD EPYC, Intel Xeon).", "r²SCAN+rVV10 single point, with a search for lower electronic states, 18 runs (132 to 134 atoms): 168 to 858 s each on 16 vCPUs (AMD EPYC, Intel Xeon).", "r²SCAN+rVV10 relaxation of a molecule in the DFT code, with the learned potential PET-MAD choosing the steps, 2 runs (2 atoms): 13 to 39 s each on 8 vCPUs (AMD EPYC, Intel Xeon).", "r²SCAN+rVV10 single point of a molecule in the DFT code, with a search for lower electronic states, 2 runs (2 atoms): 18 to 49 s each on 8 vCPUs (AMD EPYC, Intel Xeon).", "search for the step's paths with the learned potential PET-MAD and D3(BJ), 2 runs (134 atoms): 3,823 to 4,687 s each on 16 vCPUs (AMD EPYC).", "first guesses at the step's saddles with the learned potential PET-MAD and D3(BJ), 2 runs (134 atoms): 645 to 647 s each on 16 vCPUs (AMD EPYC).", "searches for saddles and their ends with a learned potential, and not DFT, 6 runs (134 atoms): 32 to 503 s each on one shared H100.", "turning groups about their bonds, with no energies, 2 runs: 2 to 3 s each on 4 vCPUs (Intel Xeon).", "checks of the proposed structures with the learned potential PET-MAD and D3(BJ), 2 runs (134 atoms): 357 to 442 s each on 8 vCPUs (AMD EPYC).", "r²SCAN+rVV10 search for saddles and their ends in the DFT code, with the learned potential PET-MAD choosing the steps, 2 runs (134 atoms): 1,103 to 2,000 s each on 32 vCPUs (AMD EPYC, Intel Xeon).", "anneals by molecular dynamics, and relaxations with a learned potential, and not DFT, 2 runs (132 to 134 atoms): 53 to 73 s each on one shared H100.", "rev-vdW-DF2 single point of a molecule in the DFT code, with a search for lower electronic states, 2 runs (2 atoms): 10 to 32 s each on 8 vCPUs (AMD EPYC, Intel Xeon).", "optB88-vdW single point of a molecule in the DFT code, with a search for lower electronic states, 2 runs (2 atoms): 10 to 33 s each on 8 vCPUs (AMD EPYC, Intel Xeon).", "HSE06-D3(BJ) single point of a molecule in the DFT code, with a search for lower electronic states, 2 runs (2 atoms): 9 to 35 s each on 8 vCPUs (AMD EPYC, Intel Xeon).", "ωB97M-V single point of a molecule in the DFT code, with a search for lower electronic states, 2 runs (2 atoms): 25 to 66 s each on 8 vCPUs (AMD EPYC, Intel Xeon).", "rev-vdW-DF2 single point, with a search for lower electronic states, 2 runs (132 atoms): 97 to 182 s each on 16 vCPUs (Intel Xeon).", "optB88-vdW single point, with a search for lower electronic states, 2 runs (132 atoms): 52 to 80 s each on 16 vCPUs (AMD EPYC).", "HSE06-D3(BJ) single point, with a search for lower electronic states, 2 runs (132 atoms): 967 to 2,489 s each on 16 vCPUs (Intel Xeon).", "ωB97M-V single point, with a search for lower electronic states, 2 runs (132 atoms): 6,804 to 6,969 s each on 16 vCPUs (Intel Xeon).", "rev-vdW-DF2 single points on 3 structures in the DFT code, with a search for lower electronic states (134 atoms): 252 s on 16 vCPUs (AMD EPYC).", "optB88-vdW single points on 3 structures in the DFT code, with a search for lower electronic states (134 atoms): 149 s on 16 vCPUs (AMD EPYC).", "HSE06-D3(BJ) single points on 3 structures in the DFT code, with a search for lower electronic states (134 atoms): 1,388 s on 16 vCPUs (AMD EPYC).", "a run of the DFT code that needed more memory, 2 runs (132 to 134 atoms): 2,126 to 2,136 s each on 16 vCPUs (AMD EPYC).", "ωB97M-V single points on 3 structures in the DFT code, with a search for lower electronic states (134 atoms): 6,023 s on 32 vCPUs (AMD EPYC).", "r²SCAN+rVV10 search for saddles and their ends in the DFT code, with the learned potential PET-MAD choosing the steps, 2 runs (134 atoms): 1,347 to 2,021 s each on 16 vCPUs (AMD EPYC, Intel Xeon).", "rev-vdW-DF2 single points on 5 structures in the DFT code, with a search for lower electronic states (134 atoms): 383 s on 16 vCPUs (AMD EPYC).", "optB88-vdW single points on 5 structures in the DFT code, with a search for lower electronic states (134 atoms): 879 s on 16 vCPUs (Intel Xeon).", "HSE06-D3(BJ) single points on 5 structures in the DFT code, with a search for lower electronic states (134 atoms): 2,198 s on 16 vCPUs (AMD EPYC).", "ωB97M-V single points on 5 structures in the DFT code, with a search for lower electronic states (134 atoms): 13,930 s on 32 vCPUs (Intel Xeon).", "r²SCAN+rVV10 force constants by finite differences in the DFT code, 10 runs (132 to 134 atoms): 96 to 859 s each on 16 vCPUs (AMD EPYC, Intel Xeon).", "r²SCAN+rVV10 force constants by finite differences in the DFT code, 2 runs (2 atoms): 25 to 60 s each on 8 vCPUs (AMD EPYC, Intel Xeon)."]}